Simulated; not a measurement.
{"formula": "MnGeOTe", "space_group": "P2_1/m", "property": "effective masses", "method": {"name": "r²SCAN without spin–orbit coupling or phonons, as the bare bands' conductivity masses, averaged over each edge's carriers at 300 K", "program": "The DFT code and BoltzTraP2 26.3.1", "known_error": "We have no test on magnets, whose masses depend strongly on the functional."}, "notes": ["A carrier's mass is the harmonic mean over directions.", "The distance to the next band is the least at one k-point, among the states within 0.1 eV of the edge.", "Spin–orbit coupling on its heavy atoms can change the masses markedly.", "The moments are held in their order, which a real crystal may have lost at 300 K. Another order, even of nearly the same energy, can halve or double a heavy mass.", "The remaining notes are on the crystal's structure and ground state.", "r²SCAN can choose the wrong magnetic order, or give one to a crystal that really has none."], "caution": "The crystal's structure or ground state is in some doubt; see the notes after the results.", "structure": {"cell": {"a": 4.084, "b": 3.831, "c": 9.794, "beta": 90.52}, "sites": [["Mn", "2e", 0.2202, 0.25, 0.1213], ["Ge", "2e", 0.1775, 0.25, 0.4048], ["O", "2e", 0.7887, 0.25, 0.5057], ["Te", "2e", 0.2698, 0.25, 0.8368]], "relaxed_in": "r²SCAN", "starting_structure": "a calculated one from the Open Quantum Materials Database"}, "values": {"electron_mass_mₑ": 0.63, "electron_masses_by_direction_mₑ": {"at 4° from the normal to the bc plane": 0.32, "along b": 0.96, "at 4° from c": 1.7}, "electron_density_of_states_mass_mₑ": 1.3, "effective_density_of_conduction_states_at_300_K_per_cm3": 3.8e+19, "distance_to_the_next_conduction_band_of_its_spin_eV": 0.0, "hole_mass_mₑ": 0.37, "hole_masses_by_direction_mₑ": {"along b": 0.17, "along a": 0.49, "along c": 9.1}, "hole_density_of_states_mass_mₑ": 0.73, "effective_density_of_valence_states_at_300_K_per_cm3": 1.6e+19, "distance_to_the_next_valence_band_of_its_spin_eV": 0.15}, "ground_state": {"method": "r²SCAN", "program": "dft", "energy_above_hull_meV_per_atom": 253, "magnetic_order": "antiferromagnetic"}, "notes_on_the_results": {"notes": ["The magnetic cell is twice as large as the crystal's primitive cell. That folds the bands, so the next band can be the same one, brought from another wavevector.", "The remaining notes are on the crystal's structure and ground state.", "The crystal's relaxation began in space group P4/nmm with 8 atoms in the primitive cell, and didn't keep that symmetry.", "Another structure of this formula, one from OQMD in space group Pbca, lies 110 meV per atom below the crystal.", "Without a U, the gap in r²SCAN of a compound with moments on an open d shell can be several times too narrow."]}, "run_times": {"this_property": ["r²SCAN single point with band energies, 7 runs (16 atoms, 120 k-points, spin-polarised): from 11 s (bands at 1 k-point) to 61 s (bands at 320 k-points) on 16 vCPUs (AMD EPYC), summing to 4.8 min.", "BoltzTraP2, band interpolation and Boltzmann transport (16 atoms, 12 bands, 799 irreducible k-points): 45 s on 4 vCPUs (AMD EPYC).", "Together these used 80 vCPU-minutes."]}}